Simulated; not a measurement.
{"formula": "Mg9V10O24", "space_group": "P-1", "property": "surface energy and band edges", "of": {"face": "(1 1 -1)", "terminations": ["O (out of 4 O), with V at 0.52 Å beneath it as cut", "3 O (out of 4 O), with Mg at 0.22 Å beneath it as cut"]}, "method": {"name": "r²SCAN+U (U = 1 eV on V) on a slab", "program": "dft"}, "notes": ["The cut isn't flat, but goes round some atoms.", "The cut breaks 10.6 V–O (1.96 to 2.08 Å) and 8.5 Mg–O (1.94 to 2.11 Å) bonds per nm², for the two new faces together.", "The slab's two sides differ, so its energy and stress are their means, and any pair of numbers is in the order of the terminations.", "In the slab, the orbitals that have a U started from the crystal's own filling. The free atoms were slightly shaken. The outer ions' other fillings weren't searched, and one may lie lower.", "The slab is bare and stoichiometric. A learned potential (PET-OMat) chose its cut and starting positions, from which r²SCAN+U relaxed it, with its middle held.", "The remaining notes are on the crystal's structure and ground state.", "In our tests on oxides, the gap in r²SCAN with a U missed measured ones by 0.5 eV on average, and was about as often too wide as too narrow.", "r²SCAN+U can choose the wrong magnetic order, or give one to a crystal that really has none.", "With a U, an order of the d orbitals can distort a crystal far more than it really does."], "caution": "Some of these results are doubtful; see the notes after them.", "structure": {"cell": {"a": 5.892, "b": 5.907, "c": 15.024, "alpha": 89.11, "beta": 89.5, "gamma": 60.28}, "sites": [["Mg", "1a", 0, 0, 0], ["Mg", "1c", 0, 0.5, 0], ["Mg", "1d", 0.5, 0, 0], ["Mg", "2i", 0.1678, 0.6664, 0.5418], ["Mg", "2i", 0.1722, 0.6604, 0.7995], ["Mg", "2i", 0.4927, 0.0019, 0.8464], ["V", "1e", 0.5, 0.5, 0], ["V", "1f", 0.5, 0, 0.5], ["V", "2i", 0.1607, 0.6729, 0.1647], ["V", "2i", 0.1672, 0.1667, 0.6627], ["V", "2i", 0.3234, 0.835, 0.3376], ["V", "2i", 0.3262, 0.3466, 0.3373], ["O", "2i", 0.0019, 0.4702, 0.7473], ["O", "2i", 0.0085, 0.9808, 0.2569], ["O", "2i", 0.1604, 0.1708, 0.9158], ["O", "2i", 0.1714, 0.6626, 0.4107], ["O", "2i", 0.1777, 0.6641, 0.9301], ["O", "2i", 0.1929, 0.1593, 0.4179], ["O", "2i", 0.3342, 0.8313, 0.0842], ["O", "2i", 0.3382, 0.3307, 0.0798], ["O", "2i", 0.3394, 0.8537, 0.5844], ["O", "2i", 0.3498, 0.3097, 0.5879], ["O", "2i", 0.4641, 0.5144, 0.252], ["O", "2i", 0.4829, 0.0134, 0.2747]], "relaxed_in": "r²SCAN+U (U = 1 eV on V)", "starting_structure": "a calculated one from the Materials Project", "slab": {"atoms": 129, "thickness_A": 14.4, "surface_cell": {"a": 5.92, "b": 16.19, "gamma": 79.9}}}, "values": {"mean_surface_energy_J_per_m2": null, "ionisation_energy_eV": null, "electron_affinity_eV": null}, "ground_state": {"method": "r²SCAN+U", "program": "dft", "energy_above_hull_meV_per_atom": 87, "magnetic_order": "ferrimagnetic"}, "notes_on_the_results": {"notes": ["The slab, or the cell that it's set against, may not have kept the crystal's state of spins and orbitals. So its figures are unreliable, and none is given as a value.", "The remaining notes are on the crystal's structure and ground state.", "The crystal's relaxation began in space group C2/m with 43 atoms in the primitive cell, and didn't keep that symmetry.", "Against the structure on which the magnetic orders were first compared, the lowest one's relaxation strains the crystal by up to 1.2% and shifts atoms by up to 0.08 Å."], "on_the_method": {"known_error": "None applies, since it gives no value."}}, "run_times": {"this_property": ["The learned potential PET-OMat, first guess at the structure, which DFT may not use (43 atoms): 16 s on 4 vCPUs (AMD EPYC).", "The learned potential PET-OMat, screening and relaxations of candidate slabs, 8 runs: from 8 s (at most 96 atoms) to 16 min (at most 200 atoms, 15 faces) on 16 vCPUs, summing to 33 min.", "r²SCAN+U single point, 11 runs (215 atoms, spin-polarised, cell with vacuum): from 28 min (10 k-points) to 2.0 h (30 k-points) on 32 vCPUs, summing to 10 h.", "r²SCAN+U single point, 15 runs (spin-polarised): from 32 s (43 atoms, 70 k-points) to 70 min (215 atoms, 10 k-points, cell with vacuum) on 16 vCPUs, summing to 4.0 h.", "r²SCAN+U relaxation in a fixed cell, 8 runs (spin-polarised): from 5.3 min (43 atoms, 70 k-points, 6 steps) to 46 min (129 atoms, 14 k-points, cell with vacuum, 9 steps) on 16 vCPUs (Intel Xeon), summing to 3.2 h.", "r²SCAN+U relaxation in a fixed cell, 2 runs (215 atoms, spin-polarised, cell with vacuum): 59 min (8 k-points, 14 steps) and 2.4 h (14 k-points, 17 steps) on 32 vCPUs (Intel Xeon).", "r²SCAN+U single point with band energies (215 atoms, 30 k-points, bands at 14 k-points, spin-polarised, cell with vacuum): 42 min on 32 vCPUs (Intel Xeon).", "r²SCAN+U single point with band energies, 3 runs (spin-polarised): from 23 s (43 atoms, 24 k-points, bands at 1 k-point) to 37 min (215 atoms, 10 k-points, bands at 14 k-points, cell with vacuum) on 16 vCPUs, summing to 38 min.", "HSE06 single point with band energies (43 atoms, 24 k-points, bands at 2 k-points, spin-polarised): 3.7 min on 32 vCPUs (Intel Xeon).", "Together these used 589 vCPU-hours.", "These runs were for 7 cuts of its faces together."]}}